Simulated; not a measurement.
{"formula": "Ca2Mg3Au2Al", "space_group": "Cm", "property": "relaxed structure and formation energy", "method": {"name": "r²SCAN", "program": "our DFT code", "known_error": "On alloys and other crystals with few anions or none in our tests, it missed measured formation enthalpies by 0.05 eV per atom and volumes by 1.5% on average. Its competing phases and elements may have used any of our builds. Put on one zero, their energies agreed within 0.13 meV per atom in nine of ten, but about one magnetic run in fifty ended in another state."}, "notes": ["A learned potential took the relaxation's first steps, and DFT finished it. No distortion of lower symmetry was looked for, except any that an order of spins or orbitals brings, so the crystal may be unstable against one.", "The values with spin–orbit coupling rest on a further run, with no atom moved. All the others leave it out. In our tests on six compounds, our DFT code and VASP differed by 0.01 eV per atom on average in the coupling's effect on the formation energy.", "The hull is built from a list of measured and predicted phases of these elements, in the same method. Most of those were relaxed by a learned potential and then loosely by DFT, which in a few left the potential's cell as it was.", "In our tests the cohesive energies of 22 transition metals missed by 0.4 eV per atom on average, and a compound carries its elements' errors in proportion.", "The states at the Fermi level are averaged over about 0.1 eV.", "A label such as Ca1 counts that element's sites, in the structure's order.", "The formation energy is relative to fcc Ca, hcp Mg, fcc Au and fcc Al.", "Our list of phases has no other structure of this formula, so none was compared."], "values": {"formation_energy_eV_per_atom": -0.544, "energy_above_hull_meV_per_atom": 17, "cohesive_energy_eV_per_atom": 3.01, "band_gap_eV": 0.0, "states_at_fermi_level_per_eV_per_atom": 0.49, "unenhanced_sommerfeld_coefficient_mJ_per_K2_per_mol_of_atoms": 1.17, "density_g_per_cm3": 5.21, "volume_Å3_per_atom": 22.89, "magnetic_order": "none", "formation_energy_with_spin_orbit_eV_per_atom": -0.563, "band_gap_with_spin_orbit_eV": 0.0, "states_at_fermi_level_with_spin_orbit_per_eV_per_atom": 0.48, "dimensions_of_bonding": 3, "is_polar": true, "nearest_neighbours_Å": {"Au–Al": 2.69, "Mg–Au": 2.72, "Ca–Au": 2.98}, "neighbours": {"Ca1": "3 Au (1 at 2.98 and 2 at 3.18 Å), 7 Mg at 3.34 to 3.47 Å and 3 Al (1 at 3.35 and 2 at 3.50 Å)", "Ca2": "3 Au (1 at 3.07 and 2 at 3.11 Å), 2 Al at 3.35 Å and 8 Mg at 3.39 to 3.54 Å", "Mg1": "3 Au (1 at 2.81 and 2 at 2.84 Å), 4 Mg (2 at 3.09, 1 at 3.12 and 1 at 3.42 Å) and 5 Ca (2 at 3.45, 1 at 3.47 and 2 at 3.54 Å)", "Mg2": "3 Au (1 at 2.72 and 2 at 2.76 Å), 1 Mg at 3.12 Å, 3 Al (2 at 3.14 and 1 at 3.34 Å) and 5 Ca (2 at 3.34, 1 at 3.39 and 2 at 3.45 Å)", "Mg3": "3 Au (1 at 2.80 and 2 at 2.81 Å), 1 Al at 3.05 Å, 3 Mg (2 at 3.09 and 1 at 3.42 Å) and 5 Ca (1 at 3.46, 2 at 3.47 and 2 at 3.51 Å)", "Au1": "2 Al at 2.69 Å, 4 Mg (1 at 2.72 and 3 at 2.81 Å) and 3 Ca (1 at 2.98 and 2 at 3.18 Å)", "Au2": "1 Al at 2.69 Å, 5 Mg (2 at 2.76, 1 at 2.80 and 2 at 2.84 Å) and 3 Ca (1 at 3.07 and 2 at 3.11 Å)", "Al": "3 Au at 2.69 Å, 4 Mg (1 at 3.05, 2 at 3.14 and 1 at 3.34 Å) and 5 Ca (3 at 3.35 and 2 at 3.50 Å)"}, "lowest_mixture_of_other_formulas": [{"formula": "CaMgAu", "space_group": "Pnma", "share_of_atoms": 0.562, "formation_energy_eV_per_atom": -0.685, "structure_is_from": "OQMD"}, {"formula": "Mg3Au", "space_group": "P6_3cm", "share_of_atoms": 0.25, "formation_energy_eV_per_atom": -0.434, "structure_is_from": "the Materials Project"}, {"formula": "CaAl2", "space_group": "Fd-3m", "share_of_atoms": 0.188, "formation_energy_eV_per_atom": -0.363, "structure_is_from": "the Materials Project"}], "energy_above_that_mixture_meV_per_atom": 17}, "structure": {"cell": {"a": 10.604, "b": 4.336, "c": 7.965, "beta": 91.15}, "sites": [["Ca", "2a", 0, 0, 0], ["Ca", "2a", 0.1185, 0, 0.5169], ["Mg", "2a", 0.403, 0, 0.3094], ["Mg", "2a", 0.4097, 0, 0.7013], ["Mg", "2a", 0.7122, 0, 0.196], ["Au", "2a", 0.2806, 0, 0.9929], ["Au", "2a", 0.829, 0, 0.5146], ["Al", "2a", 0.7147, 0, 0.8127]], "relaxed_in": "r²SCAN", "before_relaxation": {"source": "a calculated one from the Open Quantum Materials Database", "space_group": "Cm", "cell": {"a": 10.597, "b": 4.406, "c": 7.935, "beta": 91.27}, "sites": [["Ca", "2a", 0, 0, 0], ["Ca", "2a", 0.1233, 0, 0.5173], ["Mg", "2a", 0.4073, 0, 0.3074], ["Mg", "2a", 0.4179, 0, 0.6997], ["Mg", "2a", 0.7113, 0, 0.195], ["Au", "2a", 0.2824, 0, 0.9904], ["Au", "2a", 0.8325, 0, 0.5128], ["Al", "2a", 0.7136, 0, 0.8112]]}}, "notes_on_the_results": {"notes": ["No moments survive from a start with parallel spins."]}, "run_times": {"relaxation_and_ground_state": ["The learned potential PET-MAD, first guess at the structure, which DFT may not use (8 atoms): 10 s on 4 vCPUs (AMD EPYC).", "Our DFT code, r²SCAN single point, 3 runs (8 atoms): from 10 s (200 k-points, light settings) to 23 s (60 k-points, spin-polarised) on 4 vCPUs, summing to 53 s.", "Our DFT code, r²SCAN single point (8 atoms, 540 k-points): 14 s on 16 vCPUs (AMD EPYC).", "Our DFT code, r²SCAN relaxation, 2 runs (8 atoms): 14 s (240 k-points, 5 steps) and 32 s (540 k-points, 7 steps) on 16 vCPUs (AMD EPYC).", "Our DFT code, r²SCAN single point with band energies (8 atoms, 240 k-points, bands at 377 k-points): 18 s on 16 vCPUs (AMD EPYC).", "Our DFT code, r²SCAN single point with density of states (8 atoms, 108 k-points, 864-point k-mesh for the density of states): 13 s on 16 vCPUs (AMD EPYC).", "Our DFT code, r²SCAN+SOC single point with density of states (8 atoms, 108 k-points, 864-point k-mesh for the density of states): 45 s on 16 vCPUs (AMD EPYC).", "Together these used 40 vCPU-minutes."]}}